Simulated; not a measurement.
{"material": "amorphous Al₀.₇Ga₀.₃O₁.₅ on Ge", "family": "amorphous insulators on silicon, germanium and other cubic channels", "design": {"channel": "Ge", "host": "Al", "guest": "Ga", "share": 0.3, "nitrogen": 0}, "what": "one periodic stack of amorphous Al₀.₇Ga₀.₃O₁.₅ and Ge(001), with two interfaces", "formula": "Al42Ga18Ge88O106", "method": "A stack is periodic, with two abrupt interfaces on Ge(001), and has no native oxide, interlayer, hydrogen or fixed charge. The insulator has just enough extra anions to take the electrons of the faces' cut bonds. The insulator was melted and quenched between the faces by the learned potential PET-MAD, with every mass set to 25 u, under restraints that keep the channel whole, its back bonds free of anions, the anions apart and the film unpolarised. Then r²SCAN relaxed it for up to about eight steps at one k-point, with the channel's inner planes held, and lined up the two sides by the potentials at their atoms. The insulator's edges are medians over 6 cells of the glass alone, which PET-MAD quenched and r²SCAN relaxed. They are from PBE0 with 1/ε∞ of exact exchange, in one snapshot of PET-MAD's zero-point and 300 K vibrations. The channel's edges are HSE06's at r²SCAN's lattice, with the valence edge raised as spin–orbit coupling raises r²SCAN's. The code is our DFT code, but for the channel's lattice and spin–orbit shift and the glass's ε∞, which are VASP's.", "check_against_measurements": {"summary": "This method failed its check, against internal photoemission from one group on 12 channels and photoemission from seven groups on silicon. Between channels, a change in the insulator's conduction edge over the channel's valence edge was 0.68 eV off (root mean square), where 0.5 was allowed and predicting no change gives 0.70. A change of insulator was 0.69 eV off for electrons, against 0.64, and 0.87 for holes, against 0.92. Without silica, both were about twice as far off as predicting no change. Against internal photoemission, the conduction edges of insulators other than silica lay 0.5 eV too low on silicon, on average, and 0.5 eV too high on germanium. Barriers for holes were 0.7 eV too high on average, and Al₂O₃'s and HfO₂'s on silicon 0.9 to 2.3 eV too high. Nine of the alloy channels weren't compared, SiGe among them. The channel's gap, which the barrier for electrons subtracts, is unchecked, as are the density, the permittivity and the bonds.", "properties": {}}, "caveats": ["The potential feels no long-range field, and it sets where the ions near the interface end up, and so the interface's dipole. Melting eight pairs again in r²SCAN moved their mean barriers by up to 0.7 eV, and the standard errors leave that out.", "A stack has a gap if r²SCAN gives it over 0.3 eV at its one k-point. The others are averaged in, and the mean is unsound if they are the majority.", "By our own rule, a cell is partly crystallised if its cations' strongest Bragg peak is over half a perfect crystal's. Glassy ones have 0.15 to 0.4 of it, and some lie between.", "The hybrid's gaps of these glasses can miss those of real films by about 2 eV either way. Silica's is 9.9 eV against a measured 8.9 (Afanas'ev and Stesmans, 2000)."], "against_photoemission": "This very pair wasn't compared. In the check's Al₂O₃ on Ge, the insulator's conduction edge over the channel's valence edge is 0.58 eV above one group's measured value, and the barrier for holes is 0.48 eV above what follows from that group's gap of the insulator. This design may miss by another amount.", "this_stack": {"electron_barrier_ev": 2.064, "hole_barrier_ev": 3.527, "r2scan_gap_at_one_k_point_ev": 0.518}, "mean_of_all_stacks": {"electron_barrier_ev": 1.728, "hole_barrier_ev": 3.863, "percent_with_a_gap": 100.0}, "partly_crystallised": false, "strongest_bragg_peak_of_the_cations": 0.209, "mean_atom_of_the_channel_faces": {"bonds_to_insulator_anions": 2.125, "bonds_to_insulator_cations": 0.062, "bonds_along_the_face": 0.0, "share_with_under_four_bonds": 0.062}, "largest_force_left_ev_angstrom": 0.076, "quench_ps": 13.8, "structure_from_learned_potential": {"lattice_angstrom": [[11.361, 0.0, 0.0], [0.0, 11.361, 0.0], [0.0, 0.0, 32.167]], "sites_fractional": [["Ge", 0.9704, 0.9432, 0.4423], ["Ge", 0.2819, 0.2993, 0.4438], ["Ge", 0.9975, 0.4913, 0.4502], ["Ge", 0.2136, 0.7104, 0.4479], ["Ge", 0.5314, 0.0083, 0.4416], ["Ge", 0.7258, 0.2375, 0.4401], ["Ge", 0.5539, 0.5293, 0.4487], ["Ge", 0.7573, 0.7439, 0.4317], ["Ge", 0.1223, 0.3797, 0.3991], ["Ge", 0.3776, 0.1274, 0.404], ["Ge", 0.1224, 0.857, 0.3973], ["Ge", 0.3846, 0.6239, 0.4063], ["Ge", 0.6245, 0.3808, 0.396], ["Ge", 0.8774, 0.1172, 0.4026], ["Ge", 0.6289, 0.8758, 0.393], ["Ge", 0.8872, 0.6115, 0.3952], ["Ge", 0.0011, 0.246, 0.3563], ["Ge", 0.25, 0.0005, 0.3576], ["Ge", 0.9991, 0.7447, 0.3511], ["Ge", 0.256, 0.5032, 0.3562], ["Ge", 0.4954, 0.2498, 0.3548], ["Ge", 0.7545, 0.0044, 0.3531], ["Ge", 0.4949, 0.749, 0.3549], ["Ge", 0.7522, 0.499, 0.3524], ["Ge", 0.125, 0.125, 0.309], ["Ge", 0.375, 0.375, 0.309], ["Ge", 0.125, 0.625, 0.309], ["Ge", 0.375, 0.875, 0.309], ["Ge", 0.625, 0.125, 0.309], ["Ge", 0.875, 0.375, 0.309], ["Ge", 0.625, 0.625, 0.309], ["Ge", 0.875, 0.875, 0.309], ["Ge", 0.0, 0.0, 0.2649], ["Ge", 0.25, 0.25, 0.2649], ["Ge", 0.0, 0.5, 0.2649], ["Ge", 0.25, 0.75, 0.2649], ["Ge", 0.5, 0.0, 0.2649], ["Ge", 0.75, 0.25, 0.2649], ["Ge", 0.5, 0.5, 0.2649], ["Ge", 0.75, 0.75, 0.2649], ["Ge", 0.125, 0.375, 0.2207], ["Ge", 0.375, 0.125, 0.2207], ["Ge", 0.125, 0.875, 0.2207], ["Ge", 0.375, 0.625, 0.2207], ["Ge", 0.625, 0.375, 0.2207], ["Ge", 0.875, 0.125, 0.2207], ["Ge", 0.625, 0.875, 0.2207], ["Ge", 0.875, 0.625, 0.2207], ["Ge", 0.0, 0.25, 0.1766], ["Ge", 0.25, 0.0, 0.1766], ["Ge", 0.0, 0.75, 0.1766], ["Ge", 0.25, 0.5, 0.1766], ["Ge", 0.5, 0.25, 0.1766], ["Ge", 0.75, 0.0, 0.1766], ["Ge", 0.5, 0.75, 0.1766], ["Ge", 0.75, 0.5, 0.1766], ["Ge", 0.125, 0.125, 0.1324], ["Ge", 0.375, 0.375, 0.1324], ["Ge", 0.125, 0.625, 0.1324], ["Ge", 0.375, 0.875, 0.1324], ["Ge", 0.625, 0.125, 0.1324], ["Ge", 0.875, 0.375, 0.1324], ["Ge", 0.625, 0.625, 0.1324], ["Ge", 0.875, 0.875, 0.1324], ["Ge", 0.0035, 0.0067, 0.0853], ["Ge", 0.2498, 0.247, 0.0854], ["Ge", 0.9994, 0.4945, 0.0858], ["Ge", 0.2517, 0.7504, 0.0901], ["Ge", 0.5015, 0.9979, 0.0881], ["Ge", 0.7501, 0.256, 0.0856], ["Ge", 0.5003, 0.4997, 0.0877], ["Ge", 0.7523, 0.7484, 0.0898], ["Ge", 0.1168, 0.3623, 0.0403], ["Ge", 0.3813, 0.1227, 0.0412], ["Ge", 0.1436, 0.8791, 0.0442], ["Ge", 0.3635, 0.6174, 0.0472], ["Ge", 0.6235, 0.3856, 0.0398], ["Ge", 0.8757, 0.1346, 0.04], ["Ge", 0.6107, 0.8528, 0.0472], ["Ge", 0.8718, 0.6252, 0.0434], ["Ge", 0.9822, 0.2668, 0.988], ["Ge", 0.3022, 0.96, 0.9957], ["Ge", 0.0031, 0.7614, 0.0062], ["Ge", 0.2293, 0.5087, 0.0025], ["Ge", 0.5229, 0.2336, 0.9986], ["Ge", 0.7559, 0.9763, 0.0104], ["Ge", 0.4715, 0.7292, 0.9947], ["Ge", 0.7144, 0.5469, 0.995], ["O", 0.3866, 0.4159, 0.4542], ["Al", 0.9824, 0.0878, 0.7027], ["O", 0.1984, 0.8234, 0.6412], ["O", 0.3795, 0.7168, 0.9458], ["Al", 0.3266, 0.1967, 0.7697], ["O", 0.8542, 0.3657, 0.8811], ["Al", 0.703, 0.4117, 0.5218], ["O", 0.4657, 0.2096, 0.8622], ["O", 0.1899, 0.2518, 0.7737], ["Ga", 0.0952, 0.6554, 0.9256], ["O", 0.6499, 0.1251, 0.7017], ["O", 0.5578, 0.4541, 0.7098], ["Ga", 0.1139, 0.7457, 0.8315], ["Ga", 0.369, 0.5578, 0.5978], ["O", 0.7451, 0.9649, 0.9538], ["O", 0.0205, 0.2136, 0.6032], ["O", 0.1552, 0.9031, 0.817], ["O", 0.2608, 0.305, 0.4989], ["Al", 0.8821, 0.8823, 0.9402], ["Al", 0.5769, 0.7449, 0.6712], ["O", 0.3205, 0.7115, 0.5837], ["Al", 0.463, 0.9938, 0.5321], ["Al", 0.9298, 0.3166, 0.8385], ["Al", 0.3893, 0.4106, 0.5124], ["Al", 0.6444, 0.1856, 0.653], ["Al", 0.6772, 0.8711, 0.8005], ["Al", 0.3793, 0.36, 0.9257], ["Al", 0.2012, 0.4481, 0.6891], ["O", 0.3922, 0.8177, 0.7923], ["O", 0.8558, 0.8441, 0.4597], ["O", 0.5559, 0.9304, 0.8315], ["Ga", 0.3593, 0.6063, 0.9055], ["Al", 0.634, 0.5832, 0.7249], ["Ga", 0.2091, 0.6601, 0.5438], ["O", 0.3558, 0.985, 0.6578], ["O", 0.1771, 0.0675, 0.8827], ["Al", 0.3482, 0.8427, 0.6166], ["Al", 0.8928, 0.1257, 0.6136], ["O", 0.9449, 0.7336, 0.8292], ["O", 0.4422, 0.7564, 0.6481], ["Al", 0.2161, 0.9151, 0.8908], ["O", 0.5069, 0.1835, 0.6238], ["O", 0.1204, 0.1401, 0.535], ["O", 0.4135, 0.305, 0.5542], ["O", 0.3151, 0.5215, 0.5433], ["O", 0.0134, 0.3697, 0.5349], ["O", 0.7427, 0.5354, 0.9404], ["O", 0.2428, 0.7556, 0.4989], ["Al", 0.6638, 0.579, 0.8172], ["O", 0.2723, 0.1686, 0.6043], ["Al", 0.9106, 0.7354, 0.7739], ["O", 0.4301, 0.4661, 0.8905], ["Al", 0.5301, 0.3173, 0.5924], ["O", 0.9363, 0.9897, 0.9036], ["Al", 0.3003, 0.9385, 0.7973], ["O", 0.5677, 0.4548, 0.8256], ["O", 0.6391, 0.1371, 0.9839], ["O", 0.3289, 0.088, 0.8121], ["O", 0.1401, 0.0932, 0.6816], ["O", 0.9508, 0.756, 0.628], ["O", 0.1674, 0.6321, 0.8], ["O", 0.9362, 0.4624, 0.6187], ["O", 0.4231, 0.547, 0.7721], ["Ga", 0.5647, 0.0718, 0.8558], ["O", 0.8796, 0.9639, 0.6932], ["O", 0.5876, 0.0716, 0.5443], ["Al", 0.7045, 0.1528, 0.5606], ["O", 0.9477, 0.162, 0.8547], ["O", 0.1321, 0.6178, 0.9812], ["Ga", 0.67, 0.6823, 0.9144], ["Al", 0.8667, 0.4647, 0.7534], ["O", 0.6264, 0.1262, 0.4579], ["Al", 0.4157, 0.5128, 0.8293], ["O", 0.5126, 0.0175, 0.914], ["O", 0.697, 0.8475, 0.6674], ["O", 0.0131, 0.7857, 0.9514], ["O", 0.8063, 0.5065, 0.5423], ["O", 0.4174, 0.9516, 0.5844], ["Al", 0.6449, 0.0698, 0.9343], ["O", 0.004, 0.0524, 0.7538], ["O", 0.6586, 0.6079, 0.6684], ["O", 0.6185, 0.949, 0.7539], ["O", 0.6562, 0.3353, 0.6409], ["O", 0.2751, 0.94, 0.9419], ["Al", 0.0325, 0.1155, 0.899], ["O", 0.8096, 0.7719, 0.9106], ["O", 0.066, 0.6033, 0.5717], ["Ga", 0.2764, 0.2013, 0.544], ["Al", 0.9993, 0.2254, 0.5478], ["O", 0.9436, 0.9752, 0.6152], ["Al", 0.871, 0.4569, 0.9215], ["O", 0.4408, 0.3043, 0.7741], ["O", 0.2863, 0.4283, 0.8244], ["O", 0.9145, 0.1937, 0.6688], ["O", 0.2343, 0.9532, 0.7458], ["O", 0.3578, 0.8831, 0.8715], ["O", 0.2599, 0.6921, 0.7243], ["O", 0.952, 0.5952, 0.7572], ["Al", 0.4289, 0.4209, 0.7376], ["Ga", 0.012, 0.6026, 0.63], ["O", 0.8614, 0.1528, 0.555], ["O", 0.4508, 0.8884, 0.9831], ["O", 0.664, 0.6435, 0.4598], ["O", 0.5542, 0.4659, 0.5018], ["O", 0.7413, 0.6045, 0.8634], ["O", 0.606, 0.7242, 0.8126], ["Ga", 0.8487, 0.8723, 0.6464], ["O", 0.4004, 0.654, 0.8514], ["Ga", 0.0672, 0.8649, 0.6074], ["Al", 0.0884, 0.9344, 0.7656], ["Al", 0.1941, 0.4215, 0.8689], ["O", 0.7659, 0.3214, 0.4828], ["O", 0.8792, 0.3581, 0.7905], ["Ga", 0.7424, 0.924, 0.7197], ["O", 0.4735, 0.2627, 0.9487], ["O", 0.8671, 0.4238, 0.7019], ["O", 0.726, 0.5486, 0.7667], ["O", 0.9096, 0.3937, 0.97], ["Al", 0.4792, 0.7923, 0.8426], ["O", 0.5011, 0.4698, 0.6113], ["O", 0.5501, 0.779, 0.8979], ["Ga", 0.3975, 0.7003, 0.7542], ["O", 0.6537, 0.3032, 0.5585], ["O", 0.0413, 0.7928, 0.7522], ["Ga", 0.2377, 0.6862, 0.6683], ["O", 0.0755, 0.382, 0.837], ["O", 0.2577, 0.2969, 0.8957], ["O", 0.2021, 0.5512, 0.8987], ["O", 0.0411, 0.1922, 0.9454], ["O", 0.7809, 0.8034, 0.7589], ["Al", 0.944, 0.3554, 0.6631], ["O", 0.3954, 0.1093, 0.731], ["O", 0.1135, 0.5957, 0.4629], ["O", 0.9612, 0.5808, 0.9038], ["O", 0.1399, 0.7786, 0.887], ["O", 0.707, 0.1072, 0.8851], ["O", 0.149, 0.4763, 0.7422], ["Al", 0.1113, 0.6321, 0.7477], ["O", 0.0666, 0.9691, 0.4825], ["Al", 0.598, 0.4669, 0.6558], ["O", 0.736, 0.1157, 0.6161], ["Al", 0.1642, 0.994, 0.5228], ["Al", 0.2803, 0.0312, 0.7017], ["O", 0.6083, 0.665, 0.9743], ["O", 0.3175, 0.0531, 0.5213], ["O", 0.8865, 0.8803, 0.9989], ["Al", 0.8378, 0.0463, 0.8611], ["O", 0.3251, 0.4536, 0.9647], ["O", 0.2808, 0.5412, 0.6463], ["Ga", 0.1471, 0.2061, 0.6385], ["Ga", 0.5615, 0.101, 0.7474], ["Al", 0.3968, 0.0784, 0.6174], ["O", 0.7937, 0.944, 0.8259], ["O", 0.6095, 0.1576, 0.8005], ["Ga", 0.3029, 0.1646, 0.8638], ["Al", 0.9471, 0.483, 0.561], ["O", 0.148, 0.8883, 0.5616], ["O", 0.5414, 0.7099, 0.7244], ["O", 0.3281, 0.3724, 0.7029], ["Ga", 0.5439, 0.2952, 0.8188], ["O", 0.1054, 0.3459, 0.665], ["Al", 0.8746, 0.6777, 0.873], ["Al", 0.4383, 0.8793, 0.9221], ["O", 0.0935, 0.6007, 0.6796], ["O", 0.4892, 0.9248, 0.4842], ["Al", 0.1638, 0.3946, 0.7886]]}, "structure_after_r2scan": {"lattice_angstrom": [[11.361, 0.0, 0.0], [0.0, 11.361, 0.0], [0.0, 0.0, 32.167]], "sites_fractional": [["Ge", 0.9687, 0.9398, 0.4453], ["Ge", 0.2769, 0.3023, 0.4415], ["Ge", 0.0007, 0.4905, 0.4601], ["Ge", 0.2135, 0.7146, 0.4499], ["Ge", 0.529, 0.0088, 0.4412], ["Ge", 0.7244, 0.2376, 0.44], ["Ge", 0.5503, 0.5289, 0.4474], ["Ge", 0.7578, 0.7395, 0.4311], ["Ge", 0.1148, 0.3883, 0.3986], ["Ge", 0.3744, 0.1276, 0.4025], ["Ge", 0.1193, 0.8569, 0.3981], ["Ge", 0.3821, 0.6268, 0.4064], ["Ge", 0.6255, 0.381, 0.3953], ["Ge", 0.8787, 0.1176, 0.4038], ["Ge", 0.6286, 0.8749, 0.3925], ["Ge", 0.8961, 0.6029, 0.3966], ["Ge", 0.0011, 0.2472, 0.3563], ["Ge", 0.2479, 0.9988, 0.3572], ["Ge", 0.9961, 0.7432, 0.3519], ["Ge", 0.2547, 0.5037, 0.3565], ["Ge", 0.4956, 0.2505, 0.3548], ["Ge", 0.7559, 0.0048, 0.3537], ["Ge", 0.4946, 0.7484, 0.3546], ["Ge", 0.7539, 0.5013, 0.3526], ["Ge", 0.125, 0.125, 0.309], ["Ge", 0.375, 0.375, 0.309], ["Ge", 0.125, 0.625, 0.309], ["Ge", 0.375, 0.875, 0.309], ["Ge", 0.625, 0.125, 0.309], ["Ge", 0.875, 0.375, 0.309], ["Ge", 0.625, 0.625, 0.309], ["Ge", 0.875, 0.875, 0.309], ["Ge", 0.0, 0.0, 0.2649], ["Ge", 0.25, 0.25, 0.2649], ["Ge", 0.0, 0.5, 0.2649], ["Ge", 0.25, 0.75, 0.2649], ["Ge", 0.5, 0.0, 0.2649], ["Ge", 0.75, 0.25, 0.2649], ["Ge", 0.5, 0.5, 0.2649], ["Ge", 0.75, 0.75, 0.2649], ["Ge", 0.125, 0.375, 0.2207], ["Ge", 0.375, 0.125, 0.2207], ["Ge", 0.125, 0.875, 0.2207], ["Ge", 0.375, 0.625, 0.2207], ["Ge", 0.625, 0.375, 0.2207], ["Ge", 0.875, 0.125, 0.2207], ["Ge", 0.625, 0.875, 0.2207], ["Ge", 0.875, 0.625, 0.2207], ["Ge", 0.0, 0.25, 0.1766], ["Ge", 0.25, 0.0, 0.1766], ["Ge", 0.0, 0.75, 0.1766], ["Ge", 0.25, 0.5, 0.1766], ["Ge", 0.5, 0.25, 0.1766], ["Ge", 0.75, 0.0, 0.1766], ["Ge", 0.5, 0.75, 0.1766], ["Ge", 0.75, 0.5, 0.1766], ["Ge", 0.125, 0.125, 0.1324], ["Ge", 0.375, 0.375, 0.1324], ["Ge", 0.125, 0.625, 0.1324], ["Ge", 0.375, 0.875, 0.1324], ["Ge", 0.625, 0.125, 0.1324], ["Ge", 0.875, 0.375, 0.1324], ["Ge", 0.625, 0.625, 0.1324], ["Ge", 0.875, 0.875, 0.1324], ["Ge", 0.0004, 0.0087, 0.0858], ["Ge", 0.2479, 0.249, 0.0859], ["Ge", 0.9972, 0.495, 0.0855], ["Ge", 0.2487, 0.7521, 0.0909], ["Ge", 0.4997, 0.9985, 0.0885], ["Ge", 0.747, 0.2588, 0.0855], ["Ge", 0.4971, 0.5016, 0.0879], ["Ge", 0.7501, 0.7496, 0.0891], ["Ge", 0.1159, 0.3641, 0.0393], ["Ge", 0.3779, 0.1229, 0.0423], ["Ge", 0.1374, 0.8787, 0.0453], ["Ge", 0.3601, 0.6207, 0.0471], ["Ge", 0.6171, 0.3868, 0.0391], ["Ge", 0.8714, 0.1366, 0.0397], ["Ge", 0.6093, 0.8575, 0.0463], ["Ge", 0.8699, 0.6261, 0.0421], ["Ge", 0.9785, 0.268, 0.9878], ["Ge", 0.2887, 0.9655, 0.9976], ["Ge", 0.9994, 0.763, 0.0057], ["Ge", 0.2245, 0.5151, 0.0019], ["Ge", 0.5136, 0.2348, 0.9984], ["Ge", 0.7543, 0.9775, 0.0103], ["Ge", 0.4706, 0.7369, 0.9973], ["Ge", 0.7092, 0.5487, 0.9955], ["O", 0.3885, 0.4108, 0.4519], ["Al", 0.965, 0.091, 0.7], ["O", 0.1789, 0.8236, 0.6427], ["O", 0.3831, 0.718, 0.9463], ["Al", 0.312, 0.1997, 0.7682], ["O", 0.8457, 0.3635, 0.8824], ["Al", 0.6936, 0.4143, 0.5214], ["O", 0.4518, 0.2084, 0.862], ["O", 0.1756, 0.2544, 0.7728], ["Ga", 0.0848, 0.6579, 0.9242], ["O", 0.6324, 0.1305, 0.7004], ["O", 0.5405, 0.4598, 0.7088], ["Ga", 0.1016, 0.754, 0.8302], ["Ga", 0.3529, 0.5607, 0.5961], ["O", 0.7376, 0.9661, 0.9539], ["O", 0.0111, 0.2113, 0.6009], ["O", 0.1358, 0.9085, 0.8127], ["O", 0.2525, 0.3119, 0.4964], ["Al", 0.8734, 0.8819, 0.9393], ["Al", 0.5499, 0.752, 0.6694], ["O", 0.2967, 0.7114, 0.5822], ["Al", 0.4541, 0.9974, 0.5311], ["Al", 0.9157, 0.3183, 0.8381], ["Al", 0.3839, 0.4127, 0.5101], ["Al", 0.6301, 0.1905, 0.6517], ["Al", 0.6607, 0.8734, 0.7997], ["Al", 0.3632, 0.3596, 0.9246], ["Al", 0.1858, 0.4536, 0.6883], ["O", 0.3707, 0.8213, 0.7943], ["O", 0.8521, 0.84, 0.4595], ["O", 0.5396, 0.9316, 0.8313], ["Ga", 0.3504, 0.6034, 0.9077], ["Al", 0.6124, 0.5918, 0.724], ["Ga", 0.1955, 0.653, 0.5398], ["O", 0.3346, 0.9924, 0.6545], ["O", 0.1674, 0.0651, 0.8817], ["Al", 0.3168, 0.8507, 0.6116], ["Al", 0.8799, 0.1303, 0.6118], ["O", 0.9318, 0.7373, 0.8279], ["O", 0.4112, 0.7631, 0.6472], ["Al", 0.2076, 0.9157, 0.8964], ["O", 0.4943, 0.1863, 0.6217], ["O", 0.1107, 0.1477, 0.5305], ["O", 0.4057, 0.3081, 0.5518], ["O", 0.3064, 0.5229, 0.5406], ["O", 0.0041, 0.3748, 0.5356], ["O", 0.7362, 0.5341, 0.9407], ["O", 0.2358, 0.7678, 0.5005], ["Al", 0.6484, 0.5813, 0.8161], ["O", 0.2609, 0.1776, 0.6019], ["Al", 0.8949, 0.7375, 0.7728], ["O", 0.4168, 0.4629, 0.8891], ["Al", 0.5187, 0.322, 0.5915], ["O", 0.9251, 0.9898, 0.9025], ["Al", 0.2797, 0.944, 0.7935], ["O", 0.554, 0.4557, 0.8251], ["O", 0.633, 0.1464, 0.9818], ["O", 0.3143, 0.0898, 0.8103], ["O", 0.1226, 0.097, 0.6792], ["O", 0.9353, 0.76, 0.6269], ["O", 0.1532, 0.6401, 0.7982], ["O", 0.9241, 0.468, 0.6189], ["O", 0.4117, 0.5507, 0.7723], ["Ga", 0.5538, 0.0719, 0.8559], ["O", 0.8599, 0.9677, 0.6908], ["O", 0.5801, 0.0733, 0.5423], ["Al", 0.6937, 0.1572, 0.5592], ["O", 0.9368, 0.1626, 0.8536], ["O", 0.1244, 0.6216, 0.9805], ["Ga", 0.6639, 0.678, 0.9142], ["Al", 0.8477, 0.4679, 0.7531], ["O", 0.6235, 0.1267, 0.4561], ["Al", 0.4021, 0.5147, 0.8297], ["O", 0.5086, 0.0154, 0.9145], ["O", 0.6755, 0.8514, 0.6657], ["O", 0.0026, 0.7843, 0.9507], ["O", 0.7954, 0.5096, 0.5421], ["O", 0.4073, 0.954, 0.5826], ["Al", 0.6396, 0.0722, 0.934], ["O", 0.9865, 0.0561, 0.7509], ["O", 0.6341, 0.6159, 0.667], ["O", 0.6033, 0.9531, 0.7532], ["O", 0.6384, 0.3409, 0.6399], ["O", 0.2263, 0.9497, 0.949], ["Al", 0.0225, 0.1145, 0.8978], ["O", 0.8012, 0.7704, 0.9102], ["O", 0.0528, 0.6062, 0.5705], ["Ga", 0.2664, 0.2091, 0.5419], ["Al", 0.9892, 0.2288, 0.5463], ["O", 0.925, 0.9779, 0.6129], ["Al", 0.8649, 0.4567, 0.9219], ["O", 0.427, 0.3062, 0.7733], ["O", 0.2715, 0.4326, 0.8231], ["O", 0.9001, 0.1991, 0.6664], ["O", 0.2169, 0.955, 0.7421], ["O", 0.3487, 0.8809, 0.8783], ["O", 0.2458, 0.6933, 0.7239], ["O", 0.9353, 0.5968, 0.7568], ["Al", 0.414, 0.4248, 0.7375], ["Ga", 0.0026, 0.6089, 0.6297], ["O", 0.85, 0.1582, 0.5531], ["O", 0.4329, 0.8947, 0.982], ["O", 0.662, 0.6413, 0.4585], ["O", 0.5472, 0.4696, 0.5009], ["O", 0.7305, 0.6049, 0.8616], ["O", 0.589, 0.7262, 0.8113], ["Ga", 0.8288, 0.8753, 0.6441], ["O", 0.3894, 0.6549, 0.853], ["Ga", 0.0534, 0.8724, 0.6089], ["Al", 0.0697, 0.9363, 0.7619], ["Al", 0.1797, 0.4249, 0.8673], ["O", 0.758, 0.324, 0.4827], ["O", 0.8565, 0.3644, 0.7917], ["Ga", 0.7248, 0.9237, 0.7183], ["O", 0.4455, 0.2591, 0.9509], ["O", 0.8526, 0.4245, 0.7021], ["O", 0.7069, 0.553, 0.765], ["O", 0.9071, 0.3967, 0.9704], ["Al", 0.4643, 0.7936, 0.843], ["O", 0.4863, 0.4743, 0.6094], ["O", 0.5493, 0.7775, 0.8965], ["Ga", 0.3783, 0.7038, 0.7558], ["O", 0.6427, 0.307, 0.5577], ["O", 0.0222, 0.7949, 0.7486], ["Ga", 0.2373, 0.6903, 0.6675], ["O", 0.0609, 0.3851, 0.8355], ["O", 0.2422, 0.2988, 0.8938], ["O", 0.191, 0.5538, 0.8978], ["O", 0.0302, 0.1926, 0.9442], ["O", 0.7643, 0.8052, 0.7578], ["Al", 0.9309, 0.361, 0.6629], ["O", 0.379, 0.1115, 0.7293], ["O", 0.124, 0.5948, 0.4694], ["O", 0.9512, 0.581, 0.9025], ["O", 0.128, 0.7836, 0.886], ["O", 0.6976, 0.1097, 0.8842], ["O", 0.1324, 0.4792, 0.7415], ["Al", 0.0949, 0.6352, 0.7458], ["O", 0.0541, 0.9522, 0.4893], ["Al", 0.5797, 0.4727, 0.6549], ["O", 0.7232, 0.1227, 0.6147], ["Al", 0.1594, 0.9998, 0.5247], ["Al", 0.2631, 0.0363, 0.6991], ["O", 0.6044, 0.6655, 0.9752], ["O", 0.3103, 0.0602, 0.5197], ["O", 0.8817, 0.8823, 0.9982], ["Al", 0.827, 0.0468, 0.8599], ["O", 0.3165, 0.4667, 0.9614], ["O", 0.2696, 0.542, 0.6452], ["Ga", 0.1352, 0.211, 0.6368], ["Ga", 0.5467, 0.105, 0.7465], ["Al", 0.3831, 0.0827, 0.6149], ["O", 0.7773, 0.9457, 0.8253], ["O", 0.5949, 0.1591, 0.7999], ["Ga", 0.2891, 0.1645, 0.8625], ["Al", 0.9348, 0.4869, 0.5617], ["O", 0.1596, 0.916, 0.5707], ["O", 0.518, 0.7175, 0.7231], ["O", 0.3115, 0.377, 0.7033], ["Ga", 0.5294, 0.2963, 0.8185], ["O", 0.0917, 0.3497, 0.6637], ["Al", 0.864, 0.6777, 0.8715], ["Al", 0.4454, 0.8724, 0.9227], ["O", 0.0844, 0.6028, 0.6789], ["O", 0.4811, 0.9264, 0.4833], ["Al", 0.1496, 0.3972, 0.7873]]}, "definitions": "The barrier for holes is the channel's valence edge less the insulator's, and that for electrons is the insulator's conduction edge less the channel's. By our own rule, the glass's valence edge passes over one filled level for every 20 anions, which in oxides usually puts it 0.2 to 0.7 eV under the highest, and with nitrogen can put it further. Its conduction edge passes over up to as many empty levels that are spread over fewer than ten atoms.", "run_times": ["r²SCAN and HSE06 on the channel's crystal in our DFT code (8 atoms): 44 s on 16 vCPUs (Intel Xeon).", "melt, quench and vibrations of the glass with PET-MAD, 6 runs (125 atoms): 1,809 to 3,033 s each on 4 vCPUs (AMD EPYC, Intel Xeon).", "r²SCAN relaxation of the glass in our DFT code, 6 runs (125 atoms): 130 to 569 s each on 16 vCPUs (AMD EPYC).", "levels of the glass in our DFT code, once with HSE06 and twice with dielectric-dependent PBE0, 6 runs (125 atoms): 205 to 572 s each on 16 vCPUs (AMD EPYC, Intel Xeon).", "melt and quench of the insulator on the channel with PET-MAD, 10 runs (254 atoms): 967 to 1,960 s each on 16 vCPUs (AMD EPYC, Intel Xeon).", "r²SCAN relaxation of the stack in our DFT code, 10 runs (254 atoms): 199 to 619 s each on 16 vCPUs (AMD EPYC, Intel Xeon)."]}